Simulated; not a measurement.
{"formula": "Nb6VW5", "space_group": "Immm", "property": "orbital make-up of the electronic states", "method": {"name": "r²SCAN, with Löwdin's projections of the states", "program": "our DFT code", "known_error": "In our tests on 61 crystals, our DFT code and VASP agreed within 0.05 eV on a centre and 1 point on a share nine times in ten, but another choice of orbitals often changes a share by 10 to 60% of itself, and typically moves a centre by 0.1 eV, or by 0.3 for an early metal's d and 0.7 for a metal's p."}, "notes": ["Our DFT code projects the states on free atoms' orbitals, made orthogonal by Löwdin's method, and our own script averages over energy, so counts and shares are approximate.", "A shell's centre is the mean energy of the middle 80% of its filled states, over all its element's atoms, and its marks are the means around their 10% and 90% points. Its count includes its share of the bonds, so a formally empty shell has one too.", "Energies are from the Fermi level, and states are counted down to −17 eV. A shell may have gaps between its marks, so its centre is a mean and needn't be a level. Weight in a distant band can pull a mark far out, and the centre too.", "Densities of states are of both spins, and are converged to about 5%, except beside narrow peaks and in dips. Those at the Fermi level are averaged over about 0.1 eV, so beside a steep edge they take in its tail.", "The rest of the states lies in shells that aren't named, such as most elements' outer s, or in no orbital, as between the atoms. Most metals' empty p shells aren't projected on, so their neighbours' counts and shares take in part of that weight.", "These states are calculated without spin–orbit coupling, which would split W 5d.", "The remaining notes are on the crystal's structure and ground state.", "r²SCAN can give a metal moments that are too large, or that the real one lacks, and can choose the wrong order."], "caution": "The crystal's structure or ground state is in some doubt; see the notes after the results.", "structure": {"cell": {"a": 4.557, "b": 6.439, "c": 13.696}, "sites": [["Nb", "4g", 0, 0.2507, 0], ["Nb", "8l", 0, 0.2496, 0.3329], ["V", "2b", 0, 0.5, 0.5], ["W", "2c", 0.5, 0.5, 0], ["W", "4i", 0, 0, 0.1648], ["W", "4j", 0.5, 0, 0.333]], "relaxed_in": "r²SCAN", "starting_structure": "a calculated one from the Alexandria database"}, "values": {"filled_shells": {"Nb 4d": {"electrons_per_atom": 4.3, "centre_eV": -2.1, "lower_mark_eV": -4.1, "upper_mark_eV": -0.5}, "V 3d": {"electrons_per_atom": 3.8, "centre_eV": -1.43, "lower_mark_eV": -3.2, "upper_mark_eV": -0.3}, "W 5d": {"electrons_per_atom": 4.9, "centre_eV": -2.0, "lower_mark_eV": -3.8, "upper_mark_eV": -0.5}}, "states_at_the_fermi_level_per_eV_per_atom": 0.69, "mean_states_per_eV_per_atom_in_ranges_from_the_fermi_level": {"−1.5 to 0 eV": 1.27, "−0.3 to 0 eV": 0.87, "0 to 0.3 eV": 0.59, "0 to 1.5 eV": 0.49}, "shares_at_the_fermi_level_percent": {"Nb 4d": 37, "W 5d": 33, "V 3d": 12, "the rest": 18}, "states_at_the_fermi_level_per_eV_per_atom_of_its_element": {"Nb 4d": 0.51, "V 3d": 1.01, "W 5d": 0.55}}, "ground_state": {"method": "r²SCAN", "program": "our DFT code", "energy_above_hull_meV_per_atom": 34, "magnetic_order": "antiferromagnetic", "kind_of_order_is_decided_in_this_method": false}, "notes_on_the_results": {"notes": ["Within 1.5 eV of the Fermi level the density of states, per eV and atom and averaged over about 0.1 eV, is highest (1.74) at −0.80 eV. It stays above half of that from −2.33 to −0.18 eV, which reaches beyond those 1.5 eV. Within 1.5 eV of the Fermi level it is lowest (0.42) at +0.70 eV.", "The remaining notes are on the crystal's structure and ground state.", "The magnetic order is undecided, since the lowest states are too close to rank with confidence."]}, "run_times": {"this_property": ["Our DFT code, r²SCAN single point with density of states (24 atoms, 8×8×8 k-mesh, 15×15×15 k-mesh for the density of states, spin-polarised): 15 min on 16 vCPUs (AMD EPYC)."]}}